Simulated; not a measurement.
{"material": "amorphous In₄₇Si₃₀Sn₂₃ oxide", "family": "amorphous oxide semiconductors", "design": {"base": "In", "second": "Sn", "second_percent": 23, "third": "Si", "third_percent": 30, "fourth": null, "fourth_percent": 0}, "nominal_atomic_percent": {"In": 17.0, "O": 63.83, "Si": 10.85, "Sn": 8.32}, "method": "The learned potential PET-MAD-S 1.6 cooled 6 melts of about 100 atoms (starting temperature 3600 to 3900 K) at 80 to 85 K/ps, with its pressure corrected to DFT's, to 45% of their starting temperature, and then to 300 K in a few ps. r²SCAN+rVV10 then relaxed each glass's atoms and volume at 0 K. Springs kept the hot anions from pairing. So fast a quench leaves more disorder than a real glass has, and the composition may really crystallise or unmix. VASP then calculated the cells in r²SCAN+rVV10 at one k-point, without spin. A cell counts as relaxed if no force is over 0.15 eV/Å. A learned potential proposes how the ions follow a strain or a field, and directions in which it slides are pinned. That can leave one cell's modulus a fifth too high. The moduli are Voigt's averages, an upper bound. Neighbours are counted within 1.32 times the cation's usual distance to its three nearest anions, and their means are over the cations. The mean bond length averages each kind of bond's median. The formation energy is from the elements' crystals and molecules, whose runs had their own cutoff and k-meshes, with no correction. The electrons' responses are plain r²SCAN's. ε∞ is from our DFT code, by perturbation theory on a 3×3×3 mesh, with the cells as VASP had relaxed them. The ions' part of κ is VASP's, with Born charges from a finite field at one k-point. The spectrum is VASP's, of independent electrons on a 3×3×3 mesh, with the empty bands raised by HSE06's shift. Tauc's line is fitted where α is 30,000 to 200,000 per cm, and no gap is given where it ends well below the cells' lowest transitions. The index is at 633 nm, from our DFT code's ε∞, with that spectrum's dispersion.", "check_against_measurements": {"summary": "Against measurements on dense films and bulk glasses of oxides and oxynitrides, this method's mean error, and its root-mean-square error in a change, were: density 1% low and 5% (45 cases); Young's modulus 18% low and 21% (29 cases); index 1% high and 3% (34 cases); dielectric constant κ 3% low and 37% (76 cases); Tauc gap 13% low and 23% (31 cases, and 1 with no value). Over amorphous materials of all sorts, they were 1% high and 2% for 50 bond lengths, and 1% high and 13% for 53 coordination numbers. No formation energy or thermal conductivity was compared. Those cases had ε∞ from VASP's finite field at one k-point, so the index and κ with our DFT code's ε∞ haven't been compared with measurements.", "properties": {"density": {"bar": "met", "least_change_taken_as_resolved": "12%"}, "Young's modulus": {"bar": "missed, with an error in a change of 21% (23% among films), against a bar of 11% and 64% for predicting no change", "least_change_taken_as_resolved": "26%"}, "refractive index": {"bar": "missed, with an error in a change of 4.1% among films, against a bar of 3.5% and 19% for predicting no change", "least_change_taken_as_resolved": "7%"}, "dielectric constant κ": {"bar": "missed, with an error in a change of 37% (45% among films), against a bar of 15% and 90% for predicting no change", "least_change_taken_as_resolved": "57%"}, "mean bond length": {"bar": "missed, with an error in a change of 2.7% among films, against a bar of 2% and 22% for predicting no change", "least_change_taken_as_resolved": "4%"}, "mean coordination number": {"bar": "missed, with an error in a change of 13% (15% among films), against a bar of 10% and 69% for predicting no change", "least_change_taken_as_resolved": "17%"}}}, "density_g_per_cm3": {"mean": 5.458, "standard_error": 0.046, "cells": 6}, "youngs_modulus_gpa": {"mean": 96.743, "standard_error": 5.632, "cells": 6}, "refractive_index": {"mean": 1.932, "standard_error": 0.011, "cells": 4}, "static_dielectric_constant": {"mean": 11.213, "standard_error": 0.363, "cells": 4}, "tauc_gap_ev": {"mean": 3.018, "standard_error": 0.055, "cells": 4}, "mean_coordination": {"mean": 5.148, "standard_error": 0.036, "cells": 6}, "mean_bond_length_angstrom": {"mean": 2.004, "standard_error": 0.007, "cells": 6}, "formation_energy_ev_per_atom": {"mean": -2.15, "standard_error": 0.006, "cells": 6}, "reuss_lower_bound_on_youngs_modulus_gpa": 87.293, "neighbours": {"In": {"O": {"number": 5.667, "median_distance_angstrom": 2.155}}, "O": {"In": {"number": 1.517, "median_distance_angstrom": 2.155}, "Si": {"number": 0.685, "median_distance_angstrom": 1.634}, "Sn": {"number": 0.717, "median_distance_angstrom": 2.04}}, "Si": {"O": {"number": 4.015, "median_distance_angstrom": 1.634}}, "Sn": {"O": {"number": 5.571, "median_distance_angstrom": 2.04}}}, "spectrum": {"note": "Near and below the gap it includes the defect states that so fast a quench leaves.", "photon_energy_ev": [2.0, 2.5, 3.0, 3.5, 4.0, 4.5, 5.0, 5.5, 6.0], "epsilon_2": [0.0, 0.0, 0.01, 0.126, 0.321, 0.628, 0.919, 1.18, 1.401]}, "notes_on_the_results": {"remarks": ["HSE06's highest filled and lowest empty levels at Γ, which may be a defect's, lie 2.66, 2.81, 2.73, 3.05 eV apart in the cells. It puts the six levels on each side of the gap 1.15 eV further apart, on average, than r²SCAN does.", "Tauc's line is fitted to the cells' mean r²SCAN spectrum of independent electrons, raised by that much, where α is 30,000 to 200,000 cm⁻¹. α first reaches 10,000 cm⁻¹ at 3.50 eV and 100,000 cm⁻¹ at 4.90 eV.", "The cells' own indices are 1.907, 1.948, 1.952, 1.921, and those cells' mean density is 5.468 g/cm³."]}, "run_times": ["r²SCAN response to a field in our DFT code, 4 runs (97 to 102 atoms): 26 to 33 s each on one H100."]}